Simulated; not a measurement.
{"formula": "PdRh2S4", "space_group": "Fd-3m", "property": "plasma frequency and Fermi velocity", "method": {"name": "r²SCAN", "program": "The DFT code and BoltzTraP2 26.3.1", "known_error": "In our tests on 28 metals, its plasma frequencies missed the measured ones by 13% in the median and were mostly too high, most of all in the magnets Fe and FeSn, at 1.7 and 2.6 times the measured."}, "notes": ["BoltzTraP2 interpolated the bands from 84 irreducible k-points. The sums over the Fermi surface are at 300 K, without spin–orbit coupling. The plasma frequency is Drude's, unscreened. All electrons are taken to have one mean free path λ, which isn't calculated. Correlations that make electrons heavier are left out."], "structure": {"origin_choice": 2, "cell": {"a": 9.906}, "sites": [["Pd", "8a", 0.125, 0.125, 0.125], ["Rh", "16d", 0.5, 0.5, 0.5], ["S", "32e", 0.2614, 0.2614, 0.2614]], "relaxed_in": "r²SCAN", "starting_structure": "a calculated one, made by putting other elements into a structure from the Materials Project or the Crystallography Open Database and relaxing it with the learned potential PET-OMat"}, "values": {"plasma_frequency_eV": 2.68, "rms_fermi_velocity_1e5_m_per_s": 2.69, "resistivity_times_mean_free_path_1e-16_ohm_m2": 21.1}, "ground_state": {"method": "r²SCAN", "program": "dft", "energy_above_hull_meV_per_atom": 46, "magnetic_order": "none"}, "notes_on_the_results": {"notes": ["On their own k-mesh, these sums have 0.66 states per eV and atom at the Fermi level."]}, "run_times": {"this_property": ["r²SCAN single point with band energies, 2 runs (14 atoms, 6×6×6 k-mesh): 11 s (bands at 20 k-points) and 20 s (bands at 45 k-points) on 4 vCPUs (AMD EPYC).", "r²SCAN single point with band energies, 3 runs (14 atoms, 6×6×6 k-mesh): from 7 s (bands at 84 k-points) to 23 s (bands at 320 k-points) on 16 vCPUs (AMD EPYC), summing to 51 s.", "BoltzTraP2, band interpolation and Boltzmann transport, 3 runs (14 atoms, 6 bands): from 3 s (20 irreducible k-points) to 3 s (84 irreducible k-points) on 4 vCPUs (Intel Xeon), summing to 9 s.", "Together these used 16 vCPU-minutes."]}}